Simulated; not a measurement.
{"formula": "Hf2Hg", "space_group": "I4/mmm", "property": "surface energy and work function", "of": {"face": "(0 0 1)", "termination": "half a plane of Hg, with Hf at 1.91 Å beneath it as cut"}, "method": {"name": "r²SCAN on a slab", "program": "dft", "known_error": "In our r²SCAN tests, work functions were 0.2 eV too low on average and up to 0.7 (37 faces of 16 crystals), and five elements' mean surface energies within 21% of measurement; compounds' are untested."}, "notes": ["The surface stress is rough: in our test on one face of a metal, it went from 0.8 to 1.9 N/m with the mesh and the thickness.", "The cut leaves half of one plane on each side, and a face that ends in a whole plane can have very different values.", "The cut breaks 35.8 Hf–Hg (3.04 Å) and 17.9 Hg–Hg (3.34 Å) bonds per nm², for the two new faces together.", "The slab is bare and stoichiometric. A learned potential (PET-OMat) chose its cut and starting positions, from which r²SCAN relaxed it. A reconstruction may have been missed, and no other thickness was tried.", "The values leave out spin–orbit coupling."], "values": {"surface_energy_J_per_m2": 1.57, "work_function_eV": 4.07, "tensile_surface_stress_averaged_over_directions_N_per_m": 3.3, "outer_atoms_move_out_from_slab_middle_A": {"Hg": -0.01}}, "structure": {"cell": {"a": 3.343, "c": 11.549}, "sites": [["Hf", "4e", 0, 0, 0.3347], ["Hg", "2a", 0, 0, 0]], "relaxed_in": "r²SCAN", "starting_structure": "a calculated one from the Materials Project", "slab": {"atoms": 18, "thickness_A": 17.3, "surface_cell": {"a": 4.73, "b": 4.73, "gamma": 90.0}}}, "ground_state": {"method": "r²SCAN", "program": "dft", "energy_above_hull_meV_per_atom": 0, "magnetic_order": "none"}, "notes_on_the_results": {"notes": ["Another cut of this face gives 1.52 J/m², as the mean of its two sides."]}, "run_times": {"this_property": ["The learned potential PET-OMat, first guess at the structure, which DFT may not use (3 atoms): 10 s on 4 vCPUs (AMD EPYC).", "The learned potential PET-OMat, screening and relaxations of candidate slabs, 3 runs (at most 112 atoms): from 26 s (1 face) to 1.7 min (13 faces) on 16 vCPUs (AMD EPYC), summing to 2.7 min.", "r²SCAN relaxation in a fixed cell, 2 runs (cell with vacuum, 4 steps): 32 s (9 atoms, 121 k-points) and 64 s (18 atoms, 64 k-points) on 4 vCPUs (AMD EPYC 9R45).", "r²SCAN relaxation in a fixed cell, 3 runs (cell with vacuum): from 46 s (18 atoms, 55 k-points, 5 steps) to 78 s (30 atoms, 33 k-points, 7 steps) on 16 vCPUs (AMD EPYC), summing to 3.0 min.", "r²SCAN single point, 8 runs: from 51 s (9 atoms, 289 k-points, cell with vacuum) to 13 min (18 atoms, 119 k-points, cell with vacuum) on 4 vCPUs, summing to 23 min.", "r²SCAN single point, 2 runs (cell with vacuum): 42 s (15 atoms, 153 k-points) and 89 s (30 atoms, 85 k-points) on 16 vCPUs (AMD EPYC).", "Together these used 3.8 vCPU-hours.", "These runs were for 5 cuts of its faces together."]}}